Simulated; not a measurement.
{"series": "Scattering at Al3Ti(112), with one point defect in a cell", "what_changes": "the defect", "about": "These values are gathered from the members' own records, and the series may have further members that aren't given here. A pair of members is compared in the methods that have both. The methods disagree on it if two put it in opposite orders, each by more than any stated margin, and it's otherwise too close to tell if one is within that margin. Signs are counted likewise. A percentage is null where the mean size is within the margin. Agreement between methods doesn't show that they're right.", "quantities": [{"quantity": "drift_lost", "methods_and_checks": ["Plane-wave PAW DFT in the DFT code gave the probabilities with which the face reflects each Bloch state at the Fermi level of a half-infinite crystal into each other one. Boltzmann's equation then gave what that costs a current along the face, with the crystal's own band velocities and one mean free path for all states. Nothing is fitted. Structures were relaxed in r²SCAN (with rVV10 under a sheet), in cells about 1 nm wide, but for steps and ordered layers. A learned potential first relaxed any defects and roughness, and annealed or melted any cover that was laid at random, which may have ordered. All methods share those structures. Faces and their endings were chosen by their geometry, and not by their energies. drift_lost is 0 for a face that keeps every electron's velocity along it, and 1 for a diffuse one, and it passes 1 where electrons are turned back. One minus it is the specularity that gives a thick film the same resistivity under Fuchs' boundary condition on this crystal's own Fermi surface. That isn't the one that the free-electron formula would fit, nor the share that keeps its wavevector. The added resistivity times the thickness is for one such face on a film that is much thicker than the mean free path, and doesn't depend on that path. Both are means over the current's directions in the face, unless one is named. A point defect's cross-section is the rise in drift_lost over the flat bare face's, times the area for each defect. The atoms are frozen. Left out are roughness on scales beyond the cell, any conduction by surface states or by a covering layer itself, collisions while an electron lingers at the face, and a thin film's own quantised bands. This method missed its lab check. The main method differed from 14 measured rises in resistivity of thin single-crystal films, of 6 elemental metals, by a factor of 1.8 on average (all too low), with a guessed roughness or cover and the other face diffuse. In the one magnet it was over fourfold too low. It differed from 12 measured effects of covering or roughening a face by a factor of 2.0 on average, and on differences between one metal's covers did hardly better than predicting none. Nearly all of those measurements are from one laboratory. No compound has a firm check. Earlier calculations of scattering at faces missed too. For adsorbates in eight small cells, a cutoff of 570 eV, a thicker slab and a denser self-consistent mesh each moved drift_lost by at most 1.5%, four times the summed k-points by at most 3% (but one bare face's by 7%), and a deeper and finer relaxation by at most 6%. Cells 1.5 times as wide moved it by at most 3% for four rough faces and by +13% for an oxidised one, and raised four lone adsorbates' cross-sections by 0 to 23%. A smearing of 0.2 eV can itself change a face's reflections. Quantum wave packets, in tight-binding models fitted to DFT, were run on wide unrelaxed films 4 to 10 nm thick, with a lifetime of 15 fs. Their rise over the bulk's resistivity was the following multiple of this model's for the same finite film: 1.07 to 1.4 for rough Cu(111) and Cu(100), 1.4 to 1.6 for rough Rh(111), 1.6 to 2.4 for rough Mo(100), 0.8 to 0.9 for flat Cu(111), 1.2 to 1.3 for flat Rh(111), and 1.6 to 1.9 for flat Mo(100). On flat Cu(100) they gave a rise of 2 to 4%, where this model gives under 0.5%."], "members": [{"member": "flat and bare", "r²SCAN": 0.688, "PBEsol": 0.713, "LAK": 0.689}, {"member": "one adsorbed C in the cell", "note": "It has one in each 110 Å².", "r²SCAN": 0.895, "PBEsol": 0.91, "LAK": 0.893}, {"member": "one adsorbed Cl in the cell", "note": "It has one in each 110 Å².", "r²SCAN": 0.874, "PBEsol": 0.882, "LAK": 0.879}, {"member": "one adsorbed F in the cell", "note": "It has one in each 110 Å².", "r²SCAN": 0.83, "PBEsol": 0.844, "LAK": 0.83}, {"member": "one adsorbed H in the cell", "note": "It has one in each 110 Å².", "r²SCAN": 0.787, "PBEsol": 0.809, "LAK": 0.785}, {"member": "one adsorbed N in the cell", "note": "It has one in each 110 Å².", "r²SCAN": 0.864, "PBEsol": 0.883, "LAK": 0.85}, {"member": "one adsorbed O in the cell", "note": "It has one in each 110 Å².", "r²SCAN": 0.805, "PBEsol": 0.818, "LAK": 0.8}], "agreement": {"margin": 0.02, "all methods": {"on_each_member's_sign": {"agree": 7, "disagree": 0}, "on_each_pair's_order": {"agree": 17, "disagree": 0, "too_close_to_tell": 4}}, "PBEsol against r²SCAN": {"on_each_member's_sign": {"agree": 7, "disagree": 0}, "on_each_pair's_order": {"agree": 19, "disagree": 0, "too_close_to_tell": 2}, "mean_difference": 0.0166, "mean_absolute_difference_as_percent_of_the_mean_size": 2.0, "mean_absolute_difference_in_changes_between_members_as_percent_of_their_mean_size": 8.7}, "LAK against r²SCAN": {"on_each_member's_sign": {"agree": 7, "disagree": 0}, "on_each_pair's_order": {"agree": 17, "disagree": 0, "too_close_to_tell": 4}, "mean_difference": -0.00243, "mean_absolute_difference_as_percent_of_the_mean_size": 0.5, "mean_absolute_difference_in_changes_between_members_as_percent_of_their_mean_size": 8.3}}}]}